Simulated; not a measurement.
{"formula": "C10H13ClN4O3", "space_group": "P-1", "property": "band gap", "method": {"name": "HSE06, without phonons or spin–orbit coupling, but for the values that name the coupling", "program": "dft", "known_error": "In our tests on crystals of molecules or rare-gas atoms, HSE06's gap was 2 to 4.6 eV narrower than our G₀W₀'s and 3.8 narrower than one measured band gap, though 0.3 above one edge of absorption."}, "notes": ["Coordinates of k are in the reciprocal axes of the conventional cell."], "structure": {"cell": {"a": 4.856, "b": 9.371, "c": 12.875, "alpha": 68.05, "beta": 85.39, "gamma": 86.14}, "sites": [["C", "2i", 0.0102, 0.4878, 0.3464], ["C", "2i", 0.0918, 0.0054, 0.6675], ["C", "2i", 0.1707, 0.3584, 0.4307], ["C", "2i", 0.1674, 0.5881, 0.1498], ["C", "2i", 0.2618, 0.1189, 0.7915], ["C", "2i", 0.3575, 0.6985, 0.9513], ["C", "2i", 0.3605, 0.6853, 0.2816], ["C", "2i", 0.3766, 0.2148, 0.0951], ["C", "2i", 0.4557, 0.2217, 0.8066], ["C", "2i", 0.4648, 0.2306, 0.912], ["H", "2i", 0.0274, 0.2844, 0.4942], ["H", "2i", 0.1035, 0.4459, 0.6089], ["H", "2i", 0.1241, 0.9548, 0.3286], ["H", "2i", 0.1361, 0.5569, 0.6923], ["H", "2i", 0.1106, 0.8866, 0.7269], ["H", "2i", 0.1485, 0.0066, 0.5837], ["H", "2i", 0.1722, 0.0848, 0.0141], ["H", "2i", 0.176, 0.7692, 0.9159], ["H", "2i", 0.2072, 0.292, 0.1056], ["H", "2i", 0.3206, 0.4004, 0.4696], ["H", "2i", 0.3533, 0.5893, 0.9403], ["H", "2i", 0.4117, 0.1696, 0.6319], ["H", "2i", 0.4025, 0.1194, 0.1745], ["O", "2i", -0.0003, 0.5144, 0.127], ["O", "2i", 0.0942, 0.0462, 0.8691], ["O", "2i", 0.3443, 0.6802, 0.3798], ["N", "2i", 0.1867, 0.5903, 0.2559], ["N", "2i", 0.274, 0.1038, 0.6912], ["N", "2i", 0.3224, 0.1582, 0.0075], ["N", "2i", 0.3552, 0.6754, 0.0707], ["Cl", "2i", 0.3705, 0.2397, 0.3667]], "relaxed_in": "r²SCAN+rVV10", "starting_structure": "a measured one from the Crystallography Open Database"}, "values": {"band_gap_eV": 4.91, "gap_type": "direct", "valence_top_at": "zone-boundary point k = (0.5, 0.5, 0)", "conduction_bottom_at": "zone-boundary point k = (0.5, 0.5, 0)", "least_direct_gap_eV": 4.91, "band_gap_with_spin_orbit_eV": 4.91}, "ground_state": {"method": "r²SCAN+rVV10", "program": "dft", "energy_above_hull_meV_per_atom": 187, "band_gap_eV": 4.06, "magnetic_order": "none"}, "notes_on_the_results": {"notes": ["Spin–orbit coupling doesn't change the gap in r²SCAN on this structure, and so is taken not to change HSE06's.", "The remaining notes are on the crystal's structure and ground state.", "Its volume ends 7% smaller than in the measured structure from which it began. The calculation leaves out thermal and zero-point expansion."]}, "run_times": {"this_property": ["HSE06 single point with band energies (62 atoms, 12 k-points, bands at 5 k-points): 53 s on 16 vCPUs (Intel Xeon).", "r²SCAN single point, 2 runs (62 atoms): 13 s (24 k-points) and 26 s (84 k-points) on 16 vCPUs (Intel Xeon).", "r²SCAN single point with band energies, 2 runs (62 atoms, 24 k-points): 15 s (bands at 39 k-points) and 39 s (bands at 81 k-points) on 16 vCPUs (Intel Xeon).", "r²SCAN+SOC single point with band energies (62 atoms, 24 k-points, with a search for the band edges over many further k-points): 38 s on 16 vCPUs (AMD EPYC).", "Together these used 49 vCPU-minutes.", "Of these, the runs added for a study of the band edges with spin–orbit coupling (methods run: r²SCAN, r²SCAN+SOC) used 35 vCPU-minutes.", "A calculation may also rest on runs that weren't added for it."]}}